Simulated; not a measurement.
{"formula": "CsAlVO(PO4)2·H2O", "space_group": "P2_1/c", "property": "band gap", "method": {"name": "HSE06, without phonons or spin–orbit coupling", "program": "dft", "known_error": "In our tests on seven magnetic oxides of Ti or V, HSE06's gap was 0.9 to 2.2 eV wider than the measured one."}, "notes": ["Excitations within a partly filled d shell can absorb light far below this gap.", "Coordinates of k are in the reciprocal axes of the conventional cell.", "The remaining notes are on the crystal's structure and ground state.", "r²SCAN+U can choose the wrong magnetic order, or give one to a crystal that really has none.", "A U can give moments to a compound with one d electron that really has none, as it does the metal SrVO₃, and VO₂, whose ions really pair."], "caution": "The crystal's structure or ground state is in some doubt; see the notes after the results.", "structure": {"cell": {"a": 8.033, "b": 8.102, "c": 14.22, "beta": 106.65}, "sites": [["Cs", "4e", 0.171, 0.03, 0.2909], ["Al", "4e", 0.2148, 0.0354, 0.9673], ["V", "4e", 0.2868, 0.5538, 0.1418], ["H", "4e", 0.4751, 0.1462, 0.4989], ["H", "4e", 0.4728, 0.2238, 0.5989], ["P", "4e", 0.0063, 0.2229, 0.5406], ["P", "4e", 0.4975, 0.1074, 0.8542], ["O", "4e", 0.0621, 0.6185, 0.4213], ["O", "4e", 0.1011, 0.2205, 0.9654], ["O", "4e", 0.1343, 0.1451, 0.6303], ["O", "4e", 0.1465, 0.6109, 0.0064], ["O", "4e", 0.206, 0.6718, 0.2067], ["O", "4e", 0.3389, 0.0547, 0.8872], ["O", "4e", 0.3441, 0.5045, 0.5864], ["O", "4e", 0.4594, 0.1215, 0.5629], ["O", "4e", 0.4671, 0.0684, 0.7466], ["O", "4e", 0.4728, 0.7088, 0.122]], "relaxed_in": "r²SCAN+U (U = 1 eV on V)", "starting_structure": "a calculated one from the Materials Project"}, "values": {"band_gap_eV": 4.36, "gap_type": "direct", "valence_top_at": "zone-boundary point k = (0.5, 0.5, 0)", "conduction_bottom_at": "zone-boundary point k = (0.5, 0.5, 0)", "least_direct_gap_eV": 4.36, "sizes_of_the_largest_moments_within_atomic_spheres_μB": {"V": 0.72, "O": 0.11}}, "ground_state": {"method": "r²SCAN+U", "program": "dft", "energy_above_hull_meV_per_atom": 0, "band_gap_eV": 2.63, "magnetic_order": "antiferromagnetic", "kind_of_order_is_decided_in_this_method": false}, "notes_on_the_results": {"notes": ["The conduction bands are as low at the zone-boundary point k = (0, 0.5, 0), to within 0.01 eV.", "The remaining notes are on the crystal's structure and ground state.", "The magnetic order is undecided, since the lowest states are too close to rank with confidence.", "The gap depends on the order: in r²SCAN+U and on the same k-points, another state, with a net moment of 0.5 μB per formula unit, has a gap that is 0.11 eV narrower."]}, "run_times": {"this_property": ["HSE06 single point with band energies (68 atoms, 12 k-points, bands at 7 k-points, spin-polarised): 3.2 min on 32 vCPUs (AMD EPYC)."]}}